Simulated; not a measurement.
{"formula": "Y5Ru", "space_group": "C2/m", "property": "electric field gradients and quadrupole couplings", "method": {"name": "r²SCAN", "program": "dft", "known_error": "In our tests on 74 crystals, none a known magnet or with a U, 83 quadrupole couplings lay typically 10% from the measured ones, but small ones can be far off, and in four salts with nearly degenerate d orbitals Fe's Mössbauer splittings were mostly 1.6 to 3 times too large."}, "notes": ["The gradients are for atoms at rest. Vzz is the tensor's principal value of largest size. A coupling is the size of eQVzz/h, for the isotope's tabulated quadrupole moment Q (Stone, IAEA, INDC(NDS)-0833, 2021). A site's number counts its element's sites in the structure's order."], "caution": "Some of these results are doubtful; see the notes after them.", "structure": {"cell": {"a": 12.294, "b": 3.56, "c": 8.544, "beta": 111.81}, "sites": [["Y", "2a", 0, 0, 0], ["Y", "4i", 0.3368, 0, 0.216], ["Y", "4i", 0.3702, 0, 0.6262], ["Ru", "2c", 0, 0, 0.5]], "relaxed_in": "r²SCAN", "starting_structure": "a calculated one from the Alexandria database"}, "values": {"sites": {"Y1": {"Vzz_1e21_V_per_m2": 2.7, "asymmetry": 0.68}, "Y2": {"Vzz_1e21_V_per_m2": -4.78, "asymmetry": 0.01}, "Y3": {"Vzz_1e21_V_per_m2": 7.41, "asymmetry": 0.37}, "Ru": {"Vzz_1e21_V_per_m2": -5.66, "asymmetry": 0.5, "isotope": "101Ru", "quadrupole_coupling_size_MHz": 62.9, "highest_NQR_line_MHz": 18.1}}}, "ground_state": {"method": "r²SCAN", "program": "dft", "energy_above_hull_meV_per_atom": 78, "magnetic_order": "ferrimagnetic", "kind_of_order_is_decided_in_this_method": false}, "notes_on_the_results": {"notes": ["By Löwdin's projections, Ru's d orbitals hold 7.52 electrons, and dxy + dx²−y² − (dxz + dyz)/2 − dz² is −0.01, with z along the axis of Vzz. These counts move charge from anions to cations, so they compare only between sites with like neighbours, and to about 0.03 electron. A positive imbalance makes Vzz more positive, but uneven p orbitals, which aren't counted, often outweigh it.", "At Y1, Y2 and Y3, a coarser mesh of k-points may change the gradient by up to a quarter, or by 0.04 × 10²¹ V/m² where it is small.", "The gradients are those of the magnetic state, whose order, uneven filling of the orbitals or slight distortion can give a site a gradient or an asymmetry that the structure's symmetry forbids. Where it makes a site's atoms differ, the largest is given. Vzz runs from −5.66 to −5.35 at Ru, from −4.78 to −3.80 at Y2 and from +5.78 to +7.41 at Y3. An NQR line leaves out the hyperfine field of that order, which would split it.", "The remaining notes are on the crystal's structure and ground state.", "The magnetic order is undecided, since the lowest states are too close to rank with confidence. DFT often gives a metal weak moments that the real one lacks, so this one's may not be real.", "In its magnetic order, a distortion shifts atoms by up to 0.03 Å, which is averaged out in the structure that is given."]}, "run_times": {"this_property": ["r²SCAN single point with electric field gradients, with its SCF unconverged, 4 runs (24 atoms, spin-polarised): from 7.2 min to 41 min (both of those: 150 k-points) on 16 vCPUs, summing to 93 min.", "r²SCAN single point with electric field gradients, 2 runs (24 atoms, spin-polarised): 14 min (150 k-points) and 19 min (300 k-points) on 32 vCPUs.", "r²SCAN single point, with its SCF unconverged (24 atoms, 150 k-points, spin-polarised): 14 min on 16 vCPUs (Intel Xeon).", "r²SCAN single point (24 atoms, 150 k-points, spin-polarised): 26 min on 32 vCPUs (Intel Xeon).", "Together these used 60 vCPU-hours."]}}